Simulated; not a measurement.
{"formula": "La3CuSiS7", "space_group": "P6_3", "property": "point defect", "of": {"defect": "Cu on Si's site"}, "method": {"name": "HSE06 supercell at one k-point, with the atoms held where r²SCAN left them after a search in PBEsol, and corrected for its size", "program": "VASP 6.6.1, with our DFT code for the band gap and the permittivities, and pydefect 0.10.1 for the correction", "known_error": "This sort of defect wasn't checked systematically, but donors' levels deeper than 0.1 eV were 0.3 eV from measured ones on average, and anion vacancies' 0.5 eV."}, "notes": ["Charges from +3 to −3 were calculated, in a supercell of 48 atoms whose images lie 10.4 Å apart. There, at one mean-value k-point, away from Γ, VASP relaxed 26 defect structures with PBEsol, and then, with r²SCAN, the best at each charge that the defect held. A relaxation stops, often at its first step in the second functional, once it is predicted to gain under 4 meV more in the first or 8 meV in the second, and that gain is counted. One that runs out of steps may have up to 50 meV left. The size correction (after Kumagai and Oba) uses a static permittivity of 14.1 to 15.8 by axis.", "Each charge's spin was chosen at a k-point that splits degenerate levels, and in PBEsol unless another came close there, so a higher one may be the true one. Only the nearest neighbours are listed, so longer bonds may be left out.", "The remaining notes are on the crystal's structure and ground state.", "r²SCAN puts Cu's and Ag's filled d levels too high, so such a compound's gap is typically 0.6 to 1.1 eV too narrow, and can close."], "caution": "Some of these results are doubtful; see the notes after them.", "structure": {"cell": {"a": 10.358, "c": 5.851}, "sites": [["La", "6c", 0.1233, 0.3568, 0], ["Cu", "2a", 0, 0, 0.0223], ["Si", "2b", "1/3", "2/3", 0.4138], ["S", "2b", "1/3", "2/3", 0.7732], ["S", "6c", 0.0843, 0.2466, 0.5135], ["S", "6c", 0.1161, 0.5899, 0.2752]], "relaxed_in": "r²SCAN", "starting_structure": "a calculated one from the Materials Project"}, "values": {"host_band_gap_eV": 2.67, "stable_charges": [0, -2, -3], "further_charges_may_be_stable": true, "transition_levels": [{"charges": "0/-2", "above_valence_band_eV": 1.04, "below_conduction_band_eV": 1.63}, {"charges": "-2/-3", "above_valence_band_eV": 1.62, "below_conduction_band_eV": 1.05}]}, "ground_state": {"method": "r²SCAN", "program": "our DFT code", "energy_above_hull_meV_per_atom": 0, "magnetic_order": "none"}, "notes_on_the_results": {"notes": ["VASP then ran HSE06 on six of the defect's structures and on the perfect cell, with the atoms held. Those are the states that were stable in r²SCAN or might become so, with any other spin that lay lowest in PBEsol but that neither of the two could hold, and the hybrid hasn't tested any other charge. The valence-band top is the perfect cell's highest level, moved by r²SCAN's step from its k-point to the true top, and the gap of 2.7 eV is HSE06's by our DFT code.", "A charge of +2 isn't counted, since its last carriers are probably the band's own, which only so small a cell holds near the defect.", "As the Fermi level rises through the gap, the defect's charge seems to go from +2 to 0, then −2, then −3. (+2/0) isn't settled: at a charge of +1, a further electron may well be held like the one before it, but this method can't show by how much. Whatever that state's energy, the charges +2 and 0 cross 0.15 eV above the valence-band top and 2.52 eV below the conduction-band bottom. The charge of 0 may not be stable at all, since the state at a charge of +1 may lie lower. (0/−2) lies 1.04 eV above the valence-band top and 1.63 eV below the conduction-band bottom. It takes more than one electron at once (negative U), and there the charge −1 lies 0.15 eV higher. (−2/−3) lies 1.62 eV above the valence-band top and 1.05 eV below the conduction-band bottom.", "Counting from the valence-band top, the study from r²SCAN's energies, in the same gap, has (0/−1) at 0.78 eV; (−1/−2) at 1.12 eV; (−2/−3) at 1.67 eV.", "At a charge of −3, it has 4 S at 2.30 to 2.35 Å, where Si had 4 S at 2.10 to 2.14 Å. At a charge of −2, with one unpaired electron and 53% of the atoms' spin on one Cu, it has 4 S at 2.24 to 2.32 Å, where Si had 4 S at 2.10 to 2.14 Å. At a charge of 0, with one unpaired electron and 46% of the atoms' spin on one Cu, it has 3 S at 2.16 to 2.20 Å, where Si had 4 S at 2.10 to 2.14 Å (of which 1 S is now 2.66 Å away), and lies 0.5 Å off the site, and one S atom has moved 1.3 Å off its site, and two S have formed a bond of 2.12 Å. At a charge of +2, with one unpaired electron and 52% of the atoms' spin on three Cu, it has 3 S at 2.17 Å, where Si had 4 S at 2.10 to 2.14 Å (of which 1 S is now 2.91 Å away), and lies 0.7 Å off the site, and one S atom has moved 1.3 Å off its site, and two S have formed a bond of 2.11 Å.", "At a charge of +2 a carrier has a wide orbital, which in so small a cell gains up to 0.12 eV too much by exchange with itself, so it may be bound that much less.", "Where Cu has a partly filled d or f shell, its levels are less sure, since its structures and spins come from semilocal functionals, and a hybrid too can misplace such a shell. At a charge of +3 a state with two unpaired electrons lay lowest in PBEsol, but had some of its charge in a band. So the one that was kept, with no unpaired electrons, may be an excited state, and that charge more stable than it seems. Much of the conduction-band bottom lies on La, whose 4f levels r²SCAN misplaces, so the defect's levels are less sure than usual.", "These further numbers aren't settled. A state at a charge of +3 isn't counted, since a carrier is held only weakly or loosely, and a distortion that wasn't calculated might trap it. If it is counted, then by HSE06's own states, at +3, +2, 0, −1, −2 and −3, (+3/+2) lies 0.11 eV above the valence-band top. The energy of so spread a hole depends on the cell. At its one k-point, the perfect crystal's highest filled level lies 0.08 eV below the valence-band top, and the hole gains up to 0.12 eV by exchange with itself.", "HSE06 often makes so wide a gap too narrow, by a few tenths of an eV or, in the widest, by over 2 eV, so levels may lie further from one edge or both than is given, and one just inside the true gap may be missed."]}, "run_times": {"this_property": ["Our DFT code, r²SCAN single point (24 atoms, 36 k-points): 25 s on 4 vCPUs (AMD EPYC).", "Our DFT code, HSE06 single point with band energies (24 atoms, 36 k-points, bands at 2 k-points): 3.6 min on 32 vCPUs (AMD EPYC).", "Our DFT code, r²SCAN single point with band energies (24 atoms, 45 k-points, bands at 4 k-points): 33 s on 4 vCPUs (AMD EPYC).", "Our DFT code, r²SCAN DFPT Γ-point phonons, permittivity and Born charges with their ground state (24 atoms, 45 k-points, further k-points of its own for the field's response): 2.7 min on 16 vCPUs (AMD EPYC).", "pydefect, finite-size charge corrections, 37 runs: 2 to 3 s each on 4 vCPUs, summing to 94 s.", "Its runs, timed or not, include those on the perfect crystal, and the semilocal search for the defect's structures."]}}